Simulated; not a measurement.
{"formula": "C14H26CdN2O14S2", "space_group": "P-1", "property": "relaxed structure and formation energy", "method": {"name": "r²SCAN+rVV10", "program": "dft", "known_error": "On molecular and organic crystals with hydrogen in our tests, none with a Hubbard U, it put 14 formation energies 0.1 eV per atom below their measured enthalpies, and made volumes 5% too small, on average. Its competing phases and elements may have used any of our builds. Put on one zero, their energies agreed within 0.13 meV per atom in nine of ten, but about one magnetic run in fifty ended in another state."}, "notes": ["The hull is built from a list of measured and predicted phases of these elements, in the same method. Most of those were relaxed by a learned potential and then loosely by DFT, which in a few left the potential's cell as it was.", "The formation energy leaves out zero-point energy, which matters with so much hydrogen.", "The cohesive energy is relative to free atoms, and not to free molecules.", "An organic compound can lie far above the hull and still keep, since its bonds change only over high barriers.", "The groups are judged by their atoms' distances, and leave out bonds to metals.", "A label such as H1 counts that element's sites, in the structure's order.", "The formation energy is relative to N₂ molecules, H₂ molecules, hcp Cd, graphite, O₂ molecules and orthorhombic S₈.", "Our list of phases has no other structure of this formula, so none was compared.", "In a crystal of molecules, the gap in r²SCAN+rVV10 was typically 35 to 45% narrower than by G₀W₀ in our tests."], "values": {"formation_energy_eV_per_atom": -0.611, "energy_above_hull_meV_per_atom": 177, "cohesive_energy_eV_per_atom": 4.43, "band_gap_eV": 2.7, "gap_is_direct": false, "least_direct_gap_eV": 2.87, "density_g_per_cm3": 1.88, "volume_Å3_per_atom": 9.32, "magnetic_order": "none", "covalent_groups_of_non_metals_per_formula_unit": {"C14H10N2O6S2": 1, "H2O": 8}, "dimensions_of_bonding": 0, "is_polar": false, "nearest_neighbours_Å": {"H–O": 0.98, "H–C": 1.08, "N–C": 1.29, "C–C": 1.39, "O–S": 1.45, "Cd–O": 2.26}, "neighbours": {"N": "1 C at 1.29 Å and 1 N at 1.39 Å (C–N–N 112°)", "H1": "1 O at 0.98 Å, facing 1 N at 1.93 Å (O–H···N 165°)", "H2, H3, H4, H8, H10 and H12": "1 O at 0.98 Å, facing 1 O at 1.76 to 1.88 Å (O–H···O 160 to 173°)", "H5, H7, H9, H11 and H13": "1 C at 1.08 to 1.09 Å", "H6": "1 O at 0.98 Å, facing 1 O at 1.70 Å (O–H···O 167°)", "Cd": "6 O (2 at 2.26, 2 at 2.28 and 2 at 2.30 Å) [CdO₆ octahedron, angles 82 to 98°]", "C1": "1 H at 1.09 Å, 1 N at 1.29 Å and 1 C at 1.46 Å (N–C–C 121°)", "C2, C3, C5 and C6": "1 H at 1.08 Å and 2 C at 1.39 to 1.40 Å (C–C–C 120 to 121°)", "C4": "3 C (1 at 1.40, 1 at 1.41 and 1 at 1.46 Å)", "C7": "2 C at 1.39 and 1.41 Å (121° apart) and 1 S at 1.77 Å", "O1, O2 and O4": "2 H at 0.98 Å (107 to 111° apart) and 1 Cd at 2.26 to 2.30 Å", "O3": "2 H at 0.98 Å (102° apart)", "O5, O6 and O7": "1 S at 1.45 to 1.48 Å", "S": "3 O (1 at 1.45, 1 at 1.47 and 1 at 1.48 Å) and 1 C at 1.77 Å"}, "lowest_mixture_of_other_formulas": [{"formula": "H2O", "space_group": "R-3", "share_of_atoms": 0.407, "formation_energy_eV_per_atom": -1.067, "structure_is_from": "the Materials Project"}, {"formula": "NH4HCO3", "space_group": "Pccn", "share_of_atoms": 0.339, "formation_energy_eV_per_atom": -0.965, "structure_is_from": "the Materials Project"}, {"formula": "C", "share_of_atoms": 0.203}, {"formula": "CdS", "space_group": "P6_3mc", "share_of_atoms": 0.034, "formation_energy_eV_per_atom": -0.786, "structure_is_from": "the Materials Project"}, {"formula": "S", "share_of_atoms": 0.017}], "energy_above_that_mixture_meV_per_atom": 177}, "structure": {"cell": {"a": 7.694, "b": 7.775, "c": 9.776, "alpha": 91.09, "beta": 101.61, "gamma": 105.75}, "sites": [["N", "2i", 0.072, 0.0484, 0.4708], ["H", "2i", 0.009, 0.1272, 0.2862], ["H", "2i", 0.0593, 0.7358, 0.82], ["H", "2i", 0.0399, 0.6852, 0.14], ["H", "2i", 0.1698, 0.5402, 0.9797], ["H", "2i", 0.1328, 0.6008, 0.5843], ["H", "2i", 0.2073, 0.4986, 0.8377], ["H", "2i", 0.174, 0.5253, 0.3465], ["H", "2i", 0.2356, 0.82, 0.1386], ["H", "2i", 0.2294, 0.0779, 0.6711], ["H", "2i", 0.3241, 0.2825, 0.0857], ["H", "2i", 0.3084, 0.0644, 0.313], ["H", "2i", 0.3779, 0.1614, 0.9798], ["H", "2i", 0.3947, 0.8066, 0.7545], ["Cd", "1a", 0, 0, 0], ["C", "2i", 0.2255, 0.1038, 0.5616], ["C", "2i", 0.2642, 0.6576, 0.5552], ["C", "2i", 0.2857, 0.6152, 0.4221], ["C", "2i", 0.397, 0.1945, 0.5204], ["C", "2i", 0.4212, 0.1568, 0.3861], ["C", "2i", 0.4107, 0.7715, 0.6509], ["C", "2i", 0.4531, 0.69, 0.3842], ["O", "2i", 0.0516, 0.8586, 0.8099], ["O", "2i", 0.1088, 0.8127, 0.1458], ["O", "2i", 0.1144, 0.5316, 0.8799], ["O", "2i", 0.3042, 0.1586, 0.0507], ["O", "2i", 0.3099, 0.4942, 0.1486], ["O", "2i", 0.3523, 0.3961, 0.7809], ["O", "2i", 0.4663, 0.8084, 0.1396], ["S", "2i", 0.4721, 0.6436, 0.2106]], "relaxed_in": "r²SCAN+rVV10", "before_relaxation": {"source": "a measured one from the Crystallography Open Database", "space_group": "P-1", "cell": {"a": 7.833, "b": 7.982, "c": 10.101, "alpha": 92.72, "beta": 102.08, "gamma": 105.92}, "sites": [["N", "2i", 0.0732, 0.0473, 0.4718], ["H", "2i", 0.0092, 0.127, 0.2711], ["H", "2i", 0.0293, 0.7485, 0.8123], ["H", "2i", 0.049, 0.706, 0.1283], ["H", "2i", 0.1594, 0.5466, 0.956], ["H", "2i", 0.1684, 0.6011, 0.5717], ["H", "2i", 0.1908, 0.4957, 0.8358], ["H", "2i", 0.2016, 0.535, 0.3549], ["H", "2i", 0.2201, 0.8195, 0.1358], ["H", "2i", 0.2234, 0.0806, 0.6517], ["H", "2i", 0.3153, 0.2658, 0.0771], ["H", "2i", 0.3223, 0.0768, 0.3299], ["H", "2i", 0.3622, 0.1638, 0.985], ["H", "2i", 0.4052, 0.7956, 0.7284], ["Cd", "1a", 0, 0, 0], ["C", "2i", 0.2223, 0.0998, 0.5615], ["C", "2i", 0.2776, 0.6531, 0.5476], ["C", "2i", 0.2973, 0.6137, 0.4178], ["C", "2i", 0.3948, 0.1913, 0.5237], ["C", "2i", 0.4177, 0.1542, 0.3939], ["C", "2i", 0.4191, 0.7689, 0.6414], ["C", "2i", 0.4592, 0.6913, 0.3817], ["O", "2i", 0.0347, 0.8561, 0.8098], ["O", "2i", 0.1085, 0.8128, 0.1297], ["O", "2i", 0.1167, 0.5337, 0.8703], ["O", "2i", 0.2956, 0.1615, 0.0418], ["O", "2i", 0.3183, 0.4964, 0.1496], ["O", "2i", 0.3508, 0.3917, 0.779], ["O", "2i", 0.4702, 0.8014, 0.1457], ["S", "2i", 0.4763, 0.6433, 0.2116]]}}, "measured": ["Measured at 298 K: a = 7.833 Å, b = 7.982 Å, c = 10.101 Å, α = 92.72°, β = 102.08° and γ = 105.92° (Du, Acta Crystallographica E, 2008; COD 2220205). The relaxed volume is 6.9% smaller. In the measured cell, the relaxed fractional coordinates put every atom but H within 0.17 Å of its measured place, and every H within 0.33 Å. A measured place of H is often rough, above all where it was found with X-rays, which hardly see H and put it too near the atom that it is bonded to."], "notes_on_the_results": {"notes": ["DFT reaches this structure both by itself and after a learned potential has taken the relaxation's first steps. No distortion of lower symmetry was looked for, except any that an order of spins or orbitals brings, so the crystal may be unstable against one.", "Its volume ends 7% smaller than in the measured structure from which it began. The calculation leaves out thermal and zero-point expansion.", "The strongest bonds, judged by their lengths, form separate C₁₄H₁₀O₆N₂S₂, CdO₆H₁₂ and H₂O groups, and the shortest contact between those is H–O at 1.70 Å. Between atoms other than H it is O–O at 2.67 Å.", "No moments survive from a start with parallel spins.", "The band gap is indirect, from the zone-boundary point k = (0.5, −0.5, 0) to the zone-boundary point k = (0, 0.5, −0.5). The least direct gap lies at a point near k = (0.37, 0.24, −0.54). Here k is in the reciprocal axes of the conventional cell."]}, "run_times": {"relaxation_and_ground_state": ["The learned potential PET-MAD, first guess at the structure, which DFT may not use (59 atoms): 47 s on 4 vCPUs (AMD EPYC).", "r²SCAN+rVV10 single point, 2 runs (59 atoms, 18 k-points, spin-polarised): 13 to 14 s each on 16 vCPUs (AMD EPYC).", "r²SCAN+rVV10 relaxation, 4 runs (59 atoms): from 11 s (12 k-points, 3 steps) to 47 s (18 k-points, 13 steps) on 16 vCPUs (AMD EPYC), summing to 1.7 min.", "r²SCAN+rVV10 single point with band energies, 3 runs (59 atoms, 18 k-points): from 10 s (bands at 15 k-points) to 23 s (bands at 108 k-points) on 16 vCPUs (AMD EPYC), summing to 51 s.", "Together these used 51 vCPU-minutes."]}}